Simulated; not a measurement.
{"formula": "Co5SbO8", "space_group": "C2/c", "property": "electric field gradients and quadrupole couplings", "method": {"name": "r²SCAN+U (U = 2.3 eV on Co)", "program": "dft", "known_error": "In our tests on 74 crystals, none a known magnet or with a U, 83 quadrupole couplings lay typically 10% from the measured ones, but small ones can be far off, and in four salts with nearly degenerate d orbitals Fe's Mössbauer splittings were mostly 1.6 to 3 times too large."}, "notes": ["The gradients are for atoms at rest. Vzz is the tensor's principal value of largest size. A coupling is the size of eQVzz/h, for the isotope's tabulated quadrupole moment Q (Stone, IAEA, INDC(NDS)-0833, 2021). A site's number counts its element's sites in the structure's order.", "Spin–orbit coupling is left out, which can move the gradients at and beside Sb. In our tests it moved some heavy elements' by next to nothing, and Bi's in Bi₂Se₃ by over half.", "The gradients are those of the magnetic state, whose order, uneven filling of the orbitals or slight distortion can give a site a gradient or an asymmetry that the structure's symmetry forbids. Where it makes a site's atoms differ, the largest is given. An NQR line leaves out the hyperfine field of that order, which would split it.", "The remaining notes are on the crystal's structure and ground state.", "In our tests on oxides, the gap in r²SCAN with a U missed measured ones by 0.5 eV on average, and was about as often too wide as too narrow.", "r²SCAN+U can choose the wrong magnetic order, or give one to a crystal that really has none."], "caution": "Some of these results are doubtful; see the notes after them.", "values": {"sites": {"Co1": {"Vzz_1e21_V_per_m2": 11.0, "asymmetry": 0.14, "isotope": "59Co", "quadrupole_coupling_size_MHz": 111, "highest_NQR_line_MHz": 23.8}, "Co2": {"Vzz_1e21_V_per_m2": -9.96, "asymmetry": 0.35, "isotope": "59Co", "quadrupole_coupling_size_MHz": 101, "highest_NQR_line_MHz": 21.4}, "Co3": {"Vzz_1e21_V_per_m2": -10.2, "asymmetry": 0.31, "isotope": "59Co", "quadrupole_coupling_size_MHz": 104, "highest_NQR_line_MHz": 22.0}, "Co4": {"Vzz_1e21_V_per_m2": 0.87, "asymmetry": 0.93, "isotope": "59Co", "quadrupole_coupling_size_MHz": 8.88, "highest_NQR_line_MHz": 1.73}, "Sb": {"Vzz_1e21_V_per_m2": -2.27, "asymmetry": 0.98, "isotope": "121Sb", "quadrupole_coupling_size_MHz": 29.8, "highest_NQR_line_MHz": 7.92}, "O1": {"Vzz_1e21_V_per_m2": 2.91, "asymmetry": 0.57, "isotope": "17O", "quadrupole_coupling_size_MHz": 1.8, "highest_NQR_line_MHz": 0.511}, "O2": {"Vzz_1e21_V_per_m2": 4.97, "asymmetry": 0.89, "isotope": "17O", "quadrupole_coupling_size_MHz": 3.07, "highest_NQR_line_MHz": 0.827}, "O3": {"Vzz_1e21_V_per_m2": 4.98, "asymmetry": 0.93, "isotope": "17O", "quadrupole_coupling_size_MHz": 3.08, "highest_NQR_line_MHz": 0.824}, "O4": {"Vzz_1e21_V_per_m2": 5.89, "asymmetry": 0.77, "isotope": "17O", "quadrupole_coupling_size_MHz": 3.65, "highest_NQR_line_MHz": 1.0}}}, "structure": {"cell": {"a": 10.343, "b": 5.952, "c": 10.682, "beta": 108.98}, "sites": [["Co", "4a", 0, 0, 0], ["Co", "4b", 0, 0.5, 0], ["Co", "4c", 0.25, 0.25, 0], ["Co", "8f", 0.1812, 0.2502, 0.298], ["Sb", "4e", 0, 0.7499, 0.25], ["O", "8f", 0.1124, 0.2344, 0.1038], ["O", "8f", 0.1146, 0.0181, 0.8719], ["O", "8f", 0.1138, 0.2446, 0.6302], ["O", "8f", 0.1163, 0.4786, 0.8694]], "relaxed_in": "r²SCAN+U (U = 2.3 eV on Co)", "starting_structure": "a calculated one from the Materials Project"}, "ground_state": {"method": "r²SCAN+U", "program": "dft", "energy_above_hull_meV_per_atom": 16, "magnetic_order": "ferrimagnetic", "kind_of_order_is_decided_in_this_method": false}, "notes_on_the_results": {"notes": ["By Löwdin's projections, Sb's p orbital along the axis of Vzz holds 0.61 electrons, and the two across it 0.60 each on average. These counts move charge from anions to cations, so they compare only between sites with like neighbours, and to about 0.03 electron. In our tests an imbalance of under 0.2 electron followed the gradient poorly.", "Where the asymmetry is near 1, Vzz's sign and axis say little.", "The remaining notes are on the crystal's structure and ground state.", "The electrons with a U may settle in several states, and this is the lowest that a search found in this cell."]}, "run_times": {"this_property": ["r²SCAN+U single point with electric field gradients (28 atoms, 120 k-points, spin-polarised): 70 s on 16 vCPUs (AMD EPYC).", "r²SCAN+U single point (28 atoms, 120 k-points, spin-polarised): 77 s on 16 vCPUs (AMD EPYC).", "Together these used 39 vCPU-minutes."]}}